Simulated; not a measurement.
{"formula": "Fr2ScBr5", "space_group": "P4/mmm", "property": "refractive index and optical absorption", "method": {"name": "r²SCAN+rVV10 by independent particles, moved to HSE06's gap, without excitons, local fields, phonons or spin–orbit coupling", "program": "dft", "known_error": "In our tests on 54 crystals with direct gaps over 1.2 eV, it missed the refractive index measured below the gap by 3% on average, while Abbe numbers were about a quarter too high, and absorption near the edge was often only half the measured."}, "notes": ["The onsets rest on HSE06's gap, which is too narrow in such halides, and leave out excitons, which lower a real edge and so take back part of that error. In our tests on five, that gap lay from 1.5 eV under the measured edge of absorption to 0.3 above it.", "The remaining notes are on the crystal's structure and ground state.", "Nearly all the compounds of Fr from which the hull is built are copies of like elements' compounds, so a missing competing phase is likelier than usual.", "The gap of a halide in r²SCAN+rVV10 is typically 25 to 35% too narrow, by our tests."], "values": {"refractive_index_at_long_wavelengths": 1.77, "electronic_permittivity": 3.13, "refractive_index_at_589_nm": 1.81, "refractive_index_at_589_nm_by_polarisation": {"across c": 1.82, "along c": 1.81}, "birefringence_at_long_wavelengths": 0.006, "birefringence_at_589_nm": 0.008, "abbe_number": 25, "onset_of_direct_absorption_at_1_per_μm_eV": 4.44, "onset_above_band_gap_eV": 0.37, "onset_of_direct_absorption_at_10_per_μm_eV": 4.72, "direct_absorption_at_589_nm_per_μm": 0, "efficiency_of_an_ideal_solar_cell_0.5_μm_thick_by_direct_absorption_percent": 0.0}, "structure": {"cell": {"a": 7.763, "c": 5.34}, "sites": [["Fr", "2e", 0, 0.5, 0.5], ["Sc", "1a", 0, 0, 0], ["Br", "1b", 0, 0, 0.5], ["Br", "4j", 0.2394, 0.2394, 0]], "relaxed_in": "r²SCAN+rVV10", "starting_structure": "a guess, made by putting other elements into another crystal's structure, with its cell estimated from like compounds, by learned potentials and a fit to DFT's volumes"}, "ground_state": {"method": "r²SCAN+rVV10", "program": "dft", "energy_above_hull_meV_per_atom": 36, "magnetic_order": "none"}, "notes_on_the_results": {"notes": ["Every transition is moved up by 0.96 eV, which makes the least direct gap 4.13 eV, as in HSE06. The band gap in HSE06 is 4.07 eV, and without phonons nothing is absorbed between the two.", "The transition across r²SCAN+rVV10's least direct gap, at Γ, is forbidden or nearly so: its Kane energy 2|p|²/m is under 0.01 eV. The first transition at that point whose mean Kane energy is 1 eV or more lies 0.55 eV higher.", "Direct absorption that is under 1 per μm, but can still matter in a thick piece, begins at the least direct gap of 4.13 eV.", "Some polarisation reaches 1 per μm at 4.38 eV, and at 4.62 eV all of them do, a spread of 0.24 eV. By axis, it is first reached at 4.62 eV across c and 4.38 eV along c.", "Up to 11 eV, the mean ε₂, smoothed by 0.1 eV, has 5 peaks, of which the lowest in energy and the most prominent are 4.0 at 5.1 eV, 1.9 at 6.4 eV, 2.3 at 7.5 eV and 3.7 at 10.1 eV.", "Spin–orbit coupling, which is left out, narrows the band gap by 0.05 eV, but hardly changes the least direct one."]}, "run_times": {"this_property": ["HSE06 single point (8 atoms, 16 k-points): 10 s on 16 vCPUs (Intel Xeon).", "r²SCAN+rVV10 single point with independent-particle optics, 2 runs (8 atoms, 48 k-points): 35 s (1 k-point for the optics, 27 empty bands) and 4.1 min (59 empty bands, k·p interpolation between the k-points) on 4 vCPUs (Intel Xeon).", "Together these used 21 vCPU-minutes."]}}